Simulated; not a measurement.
{"material": "amorphous SiO₂/largely crystalline HfO₂ with an oxide layer of 75% Al and 25% Li", "family": "dipole layers between amorphous silica and largely crystalline hafnia", "design": {"dopant": "Al", "codopant": "Li", "share": 25}, "added_cations_1e14_per_cm2": {"Al": 5.44, "Li": 1.81}, "method": "Learned potentials made this structure. NEP89 quenched the two films, and PET-MAD relaxed them, and then, with every mass set to 25 u, melted the middle of the stack at 5000 K, held it at 3200 K for 4.5 ps, cooled it to 1400 K in 9 ps and then to 100 K, and relaxed it. r²SCAN at 500 eV (PAW, Γ point, dipole correction) then relaxed it for up to 12 steps, towards 0.12 eV/Å. Atoms tagged 0 stayed where the potentials put them, and those tagged 2 moved as one body. The undoped stacks' and crystalline oxides' values were calculated beforehand in the DFT code, with the same PAW files. A threshold shift is the vacuum step of a blank, which is the same stack with a layer of HfO₂, less this stack's.", "check_against_measurements": "This method missed its check: for six elements, differences between mean shifts were 0.32 V off, where 0.25 was allowed and predicting no change gives 0.44. That supports a large change's direction, and not its size. The other quantities are unchecked. Measured with Al alone, in other stacks: +40 mV for each 10¹⁴/cm² (Suarez-Segovia et al., IEEE Electron Device Letters), and +0.12 V for 0.56 nm of its oxide (Zheng et al., IEEE Transactions on Electron Devices, 2022). No measured shift was compared for Li.", "limits": "There is no silicon channel, gate metal or fixed charge, and the layer was put at the interface by hand. The potentials have no explicit long-range electrostatics. PET-MAD's energies favour large dipoles more than r²SCAN's do, so it probably exaggerates differences between layers. The slab's free faces can set its gap. The melt's height is fixed by an assumed volume for each oxide, which the added thickness mostly repeats.", "note": "This is one small glass. Its step scatters from glass to glass by 0.6 to 1.2 V, depending on the layer, so only the mean of many is a prediction. A state's shares are as the DFT code divides it among the atoms, and another division would give other shares.", "zero_of_the_shifts": "The blank only adds HfO₂ to HfO₂, which should shift nothing, yet its vacuum step lies 0.26 ± 0.05 V from that of the stack with no layer, for an unknown cause. So the zero of these shifts is unsure by about that much, and those from the blank were mostly more negative than the measured ones.", "threshold_shift_of_all_cells_V": {"mean": -0.305, "standard_error": 0.081, "cells": 128, "mean_from_the_stack_with_no_layer": -0.041}, "r2SCAN": {"vacuum_step_hafnia_less_silica_eV": -0.593, "slab_gap_eV": 4.139, "highest_filled_state_shares": {"O": 0.95, "Si": 0.0, "Hf": 0.04, "Li": 0.0, "Al": 0.01}, "lowest_empty_state_shares": {"O": 0.39, "Si": 0.0, "Hf": 0.61, "Li": 0.0, "Al": 0.0}, "threshold_shift_V": -0.79, "largest_force_left_eV_per_angstrom": 0.097, "dopants": {"Al": {"effective_coordination_number": 4.04, "oxygen_bond_angstrom": 1.778, "share_of_its_oxygens_on_Si": 0.35, "share_of_its_oxygens_on_Hf": 0.7}, "Li": {"effective_coordination_number": 3.8, "oxygen_bond_angstrom": 1.986, "share_of_its_oxygens_on_Si": 0.5, "share_of_its_oxygens_on_Hf": 0.5}}, "Si_O_Si_bridges": 42, "oxygens_on_one_Si": 12, "O_O_bonds": 0}, "structure_from_the_learned_potentials": {"cell_angstrom": [10.5, 10.5, 28.0], "elements": "O O O O O O O O Si O Si O O O Si O Si O O Si O Si O O Si Si Si O O O Si O O O Si O Si O O O Si O O O O O O O O Si Si Si Si O Si O O O O Si O O Si O Si O Si O O O Si Si Hf O O Hf Hf O O O O Hf O O O O O Hf O Hf O O O O Hf O O Hf O Hf O Hf O O O O O O Hf O O O O Hf Hf Hf O Hf O O Hf O O O Hf O Hf O O O Hf Hf O O Hf O Hf O O O Hf O Hf O O Li Al O O Li O O O O Al Al O O Al Al Al O", "tags": "001010101101101100101000000111100101010101101000101000101111001110101011212122221212212111121121211212122211222212112122112122122122112111121211111111111111111111", "positions_angstrom": [[5.346, 7.885, 5.456], [6.791, 5.822, 5.856], [9.191, 1.89, 12.013], [0.037, 2.566, 6.672], [8.093, 0.38, 15.619], [3.437, 4.273, 8.091], [7.984, 2.886, 14.083], [1.665, 0.792, 5.704], [5.125, 8.042, 11.725], [5.875, 0.382, 9.839], [1.586, 2.216, 6.466], [7.407, 5.159, 9.961], [1.14, 7.041, 9.299], [2.336, 8.826, 7.202], [7.215, 10.2, 9.268], [1.85, 2.847, 10.15], [7.77, 0.373, 6.304], [4.191, 5.452, 5.832], [5.679, 9.486, 12.285], [1.474, 7.513, 7.678], [3.597, 10.155, 13.774], [8.383, 5.905, 6.126], [7.542, 0.557, 7.9], [5.347, 9.317, 7.652], [9.937, 8.491, 5.916], [5.214, 8.133, 8.767], [2.143, 9.734, 5.841], [2.364, 2.091, 12.548], [9.349, 7.63, 19.281], [4.452, 8.076, 10.174], [9.506, 0.402, 11.377], [5.153, 6.782, 7.851], [8.458, 3.424, 7.991], [2.03, 5.091, 14.013], [2.932, 2.97, 8.906], [3.205, 0.526, 10.536], [5.375, 6.476, 6.254], [7.805, 5.039, 12.487], [8.534, 5.994, 7.751], [3.982, 7.579, 12.737], [9.028, 3.075, 6.493], [5.091, 1.802, 11.856], [10.006, 4.875, 9.605], [8.937, 9.77, 6.005], [9.179, 6.866, 10.996], [9.098, 7.178, 5.379], [3.725, 9.862, 5.4], [1.899, 6.135, 6.899], [8.555, 0.054, 10.124], [8.52, 4.809, 8.861], [7.689, 6.112, 11.267], [2.922, 4.879, 6.66], [5.168, 9.394, 6.024], [10.449, 7.977, 7.37], [9.545, 2.49, 13.49], [0.84, 8.941, 5.137], [6.837, 8.586, 9.263], [0.587, 0.624, 10.96], [9.191, 9.804, 12.485], [0.654, 5.269, 13.227], [6.382, 10.398, 5.59], [2.355, 1.893, 7.852], [0.12, 6.252, 10.333], [4.382, 2.501, 9.437], [5.211, 10.04, 13.775], [8.192, 1.866, 5.796], [4.694, 1.256, 10.429], [2.261, 3.598, 5.868], [0.916, 5.63, 11.61], [8.988, 4.465, 5.641], [1.986, 1.432, 11.128], [7.071, 4.32, 13.732], [3.977, 2.52, 22.438], [7.334, 5.131, 15.093], [2.688, 4.273, 22.808], [8.282, 9.247, 18.814], [1.312, 4.271, 21.338], [0.189, 9.522, 21.042], [7.969, 6.015, 20.848], [7.964, 9.516, 20.847], [4.672, 6.327, 18.125], [3.974, 9.52, 22.439], [4.423, 8.898, 18.24], [5.442, 6.02, 21.04], [5.128, 7.77, 22.859], [3.879, 0.913, 18.186], [2.716, 9.52, 20.856], [5.568, 4.84, 16.951], [5.754, 1.074, 14.223], [0.822, 7.914, 16.782], [9.723, 9.39, 17.478], [7.934, 7.768, 22.8], [6.927, 0.73, 19.173], [4.432, 5.484, 15.562], [1.311, 7.772, 21.34], [9.209, 4.016, 18.713], [2.683, 0.77, 22.81], [2.748, 9.782, 18.677], [1.8, 7.75, 18.795], [3.979, 6.02, 22.436], [1.259, 0.867, 19.29], [6.563, 4.271, 21.333], [7.043, 6.379, 17.164], [10.374, 7.772, 22.863], [5.13, 4.27, 22.861], [2.686, 7.773, 22.812], [10.363, 3.827, 13.079], [1.101, 2.21, 16.974], [9.222, 9.52, 22.431], [2.719, 6.024, 20.855], [0.192, 2.522, 21.042], [5.438, 9.522, 21.043], [3.874, 4.026, 17.894], [9.224, 2.521, 22.432], [7.595, 2.562, 18.575], [4.151, 2.394, 13.486], [5.125, 0.771, 22.863], [3.093, 2.357, 17.193], [7.932, 0.772, 22.796], [10.372, 0.771, 22.86], [10.033, 8.365, 13.524], [8.252, 7.962, 14.858], [7.935, 4.273, 22.809], [6.839, 7.7, 19.315], [6.555, 0.772, 21.331], [7.966, 2.529, 20.848], [10.348, 0.464, 16.308], [0.195, 6.023, 21.047], [10.377, 4.269, 22.862], [1.458, 4.255, 19.19], [1.309, 0.771, 21.338], [9.224, 6.019, 22.434], [9.256, 1.538, 17.881], [10.129, 6.322, 13.895], [6.558, 7.772, 21.33], [6.903, 9.046, 17.296], [2.776, 5.797, 18.626], [9.634, 6.518, 16.898], [1.646, 9.871, 17.015], [2.717, 2.518, 20.856], [8.423, 5.993, 18.746], [5.44, 2.522, 21.042], [0.279, 2.621, 18.762], [1.907, 6.008, 16.853], [5.792, 9.104, 14.916], [5.492, 10.471, 18.101], [7.061, 1.746, 15.255], [10.235, 1.592, 14.59], [6.681, 4.345, 19.036], [0.197, 3.592, 10.993], [6.647, 2.758, 16.703], [3.694, 2.37, 15.408], [5.565, 3.846, 13.579], [6.447, 7.062, 11.61], [2.757, 8.567, 13.583], [5.721, 7.764, 17.952], [0.104, 9.218, 15.187], [2.339, 7.734, 15.136], [8.298, 6.464, 15.741], [7.36, 9.264, 15.608], [2.808, 6.028, 15.276], [1.265, 8.522, 12.702]]}, "structure_after_r2SCAN": {"cell_angstrom": [10.5, 10.5, 28.0], "elements": "O O O O O O O O Si O Si O O O Si O Si O O Si O Si O O Si Si Si O O O Si O O O Si O Si O O O Si O O O O O O O O Si Si Si Si O Si O O O O Si O O Si O Si O Si O O O Si Si Hf O O Hf Hf O O O O Hf O O O O O Hf O Hf O O O O Hf O O Hf O Hf O Hf O O O O O O Hf O O O O Hf Hf Hf O Hf O O Hf O O O Hf O Hf O O O Hf Hf O O Hf O Hf O O O Hf O Hf O O Li Al O O Li O O O O Al Al O O Al Al Al O", "tags": "001010101101101100101000000111100101010101101000101000101111001110101011212122221212212111121121211212122211222212112122112122122122112111121211111111111111111111", "positions_angstrom": [[5.346, 7.885, 5.456], [6.791, 5.822, 5.856], [9.254, 1.901, 11.967], [0.037, 2.566, 6.672], [8.193, 0.408, 15.52], [3.437, 4.273, 8.091], [8.081, 2.897, 14.035], [1.665, 0.792, 5.704], [5.174, 8.048, 11.711], [5.904, 0.387, 9.833], [1.586, 2.216, 6.466], [7.411, 5.159, 9.956], [1.159, 7.05, 9.287], [2.336, 8.826, 7.202], [7.238, 10.196, 9.27], [1.879, 2.844, 10.165], [7.77, 0.373, 6.304], [4.191, 5.452, 5.832], [5.73, 9.5, 12.24], [1.474, 7.513, 7.678], [3.669, 10.166, 13.741], [8.383, 5.905, 6.126], [7.542, 0.557, 7.9], [5.347, 9.317, 7.652], [9.937, 8.491, 5.916], [5.214, 8.133, 8.767], [2.143, 9.734, 5.841], [2.411, 2.071, 12.562], [9.536, 7.669, 19.148], [4.469, 8.075, 10.176], [9.556, 0.405, 11.348], [5.153, 6.782, 7.851], [8.458, 3.424, 7.991], [2.114, 5.118, 13.955], [2.932, 2.97, 8.906], [3.25, 0.528, 10.534], [5.375, 6.476, 6.254], [7.882, 5.058, 12.455], [8.534, 5.994, 7.751], [4.054, 7.58, 12.738], [9.028, 3.075, 6.493], [5.124, 1.847, 11.828], [10.021, 4.882, 9.58], [8.937, 9.77, 6.005], [9.203, 6.884, 10.947], [9.098, 7.178, 5.379], [3.725, 9.862, 5.4], [1.899, 6.135, 6.899], [8.6, 0.042, 10.1], [8.52, 4.809, 8.861], [7.725, 6.125, 11.244], [2.922, 4.879, 6.66], [5.168, 9.394, 6.024], [10.449, 7.977, 7.37], [9.631, 2.496, 13.44], [0.84, 8.941, 5.137], [6.845, 8.585, 9.254], [0.642, 0.603, 10.944], [9.25, 9.814, 12.464], [0.722, 5.284, 13.195], [6.382, 10.398, 5.59], [2.355, 1.893, 7.852], [0.135, 6.26, 10.309], [4.394, 2.494, 9.401], [5.282, 10.049, 13.737], [8.192, 1.866, 5.796], [4.728, 1.273, 10.413], [2.261, 3.598, 5.868], [0.946, 5.626, 11.568], [8.988, 4.465, 5.641], [2.031, 1.42, 11.142], [7.17, 4.322, 13.697], [4.193, 2.557, 22.339], [7.457, 5.146, 15.043], [2.904, 4.31, 22.709], [8.449, 9.303, 18.714], [1.527, 4.309, 21.239], [0.405, 9.56, 20.943], [8.185, 6.053, 20.749], [8.179, 9.554, 20.748], [4.852, 6.374, 18.034], [4.19, 9.557, 22.34], [4.61, 8.93, 18.146], [5.658, 6.058, 20.942], [5.344, 7.808, 22.76], [4.084, 0.95, 18.121], [2.931, 9.558, 20.757], [5.731, 4.883, 16.851], [5.824, 1.085, 14.17], [0.958, 7.943, 16.746], [9.9, 9.433, 17.394], [8.149, 7.806, 22.701], [7.112, 0.759, 19.076], [4.556, 5.522, 15.485], [1.526, 7.81, 21.241], [9.372, 4.057, 18.6], [2.898, 0.808, 22.711], [2.94, 9.816, 18.583], [1.987, 7.791, 18.725], [4.195, 6.057, 22.337], [1.47, 0.922, 19.185], [6.778, 4.309, 21.234], [7.196, 6.439, 17.06], [10.59, 7.81, 22.764], [5.346, 4.308, 22.762], [2.901, 7.81, 22.713], [10.439, 3.841, 13.044], [1.246, 2.25, 16.892], [9.438, 9.557, 22.332], [2.935, 6.061, 20.756], [0.408, 2.56, 20.943], [5.654, 9.56, 20.944], [4.074, 4.076, 17.842], [9.44, 2.559, 22.333], [7.76, 2.601, 18.478], [4.218, 2.405, 13.49], [5.341, 0.809, 22.764], [3.237, 2.408, 17.217], [8.148, 0.81, 22.697], [10.588, 0.809, 22.761], [10.139, 8.395, 13.487], [8.362, 7.994, 14.774], [8.151, 4.311, 22.71], [7.035, 7.732, 19.212], [6.771, 0.81, 21.232], [8.182, 2.567, 20.749], [10.536, 0.502, 16.244], [0.41, 6.061, 20.948], [10.592, 4.307, 22.763], [1.66, 4.261, 19.084], [1.525, 0.809, 21.239], [9.44, 6.057, 22.335], [9.415, 1.558, 17.813], [10.197, 6.339, 13.857], [6.774, 7.809, 21.231], [7.069, 9.094, 17.207], [2.972, 5.831, 18.548], [9.784, 6.548, 16.781], [1.824, 9.903, 16.929], [2.933, 2.556, 20.757], [8.592, 6.043, 18.646], [5.655, 2.56, 20.944], [0.43, 2.669, 18.675], [2.056, 6.027, 16.802], [5.888, 9.113, 14.862], [5.676, 10.504, 17.992], [7.145, 1.754, 15.19], [10.354, 1.596, 14.511], [6.866, 4.392, 18.941], [0.305, 3.659, 10.969], [6.782, 2.789, 16.624], [3.851, 2.421, 15.43], [5.669, 3.833, 13.568], [6.488, 7.069, 11.59], [2.824, 8.583, 13.543], [5.907, 7.798, 17.852], [0.25, 9.252, 15.116], [2.428, 7.747, 15.081], [8.446, 6.49, 15.639], [7.475, 9.299, 15.514], [2.925, 6.047, 15.216], [1.354, 8.511, 12.629]]}, "run_times": ["melt and quench of 2 cells with the learned potential PET-MAD, 64 runs (162 atoms): 2,732 to 5,122 s each on 4 vCPUs (AMD EPYC, Intel Xeon).", "r²SCAN relaxation, 128 runs (162 atoms): 128 to 1,038 s each on 16 vCPUs (AMD EPYC, Intel Xeon).", "HSE06 single point, 4 runs (162 atoms): 562 to 957 s each on 16 vCPUs (AMD EPYC, Intel Xeon)."]}